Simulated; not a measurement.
{"formula": "HfZr2N3", "space_group": "Immm", "property": "orbital make-up of the electronic states", "method": {"name": "r²SCAN, with Löwdin's projections of the states", "program": "our DFT code", "known_error": "In our tests on 61 crystals, our DFT code and VASP agreed within 0.05 eV on a centre and 1 point on a share nine times in ten, but another choice of orbitals often changes a share by 10 to 60% of itself, and typically moves a centre by 0.1 eV, or by 0.3 for an early metal's d and 0.7 for a metal's p."}, "notes": ["Our DFT code projects the states on free atoms' orbitals, made orthogonal by Löwdin's method, and our own script averages over energy, so counts and shares are approximate.", "A shell's centre is the mean energy of the middle 80% of its filled states, over all its element's atoms, and its marks are the means around their 10% and 90% points. Its count includes its share of the bonds, so a formally empty shell has one too.", "What a shell has below the lowest energy that is counted, as in the 2s bands of N, O and F, is left out, so its count can be short.", "Energies are from the Fermi level, and states are counted down to −12 eV. A shell may have gaps between its marks, so its centre is a mean and needn't be a level. Weight in a distant band can pull a mark far out, and the centre too.", "Densities of states are of both spins, and are converged to about 5%, except beside narrow peaks and in dips. Those at the Fermi level are averaged over about 0.1 eV, so beside a steep edge they take in its tail.", "The rest of the states lies in shells that aren't named, such as most elements' outer s, or in no orbital, as between the atoms. Most metals' empty p shells aren't projected on, so their neighbours' counts and shares take in part of that weight.", "These states are calculated without spin–orbit coupling, which would split Hf 5d."], "values": {"filled_shells": {"Hf 5d": {"electrons_per_atom": 2.3, "centre_eV": -4.84, "lower_mark_eV": -7.1, "upper_mark_eV": -0.8}, "Zr 4d": {"electrons_per_atom": 2.5, "centre_eV": -4.23, "lower_mark_eV": -7.0, "upper_mark_eV": -0.5}, "N 2p": {"electrons_per_atom": 4.1, "centre_eV": -5.53, "lower_mark_eV": -7.1, "upper_mark_eV": -3.8}}, "states_at_the_fermi_level_per_eV_per_atom": 0.31, "mean_states_per_eV_per_atom_in_ranges_from_the_fermi_level": {"−1.5 to 0 eV": 0.23, "−0.3 to 0 eV": 0.29, "0 to 0.3 eV": 0.33, "0 to 1.5 eV": 0.36}, "shares_at_the_fermi_level_percent": {"Zr 4d": 59, "Hf 5d": 20, "N 2p": 17, "the rest": 4}, "states_at_the_fermi_level_per_eV_per_atom_of_its_element": {"Hf 5d": 0.37, "Zr 4d": 0.56, "N 2p": 0.11}}, "structure": {"cell": {"a": 3.225, "b": 4.563, "c": 9.709}, "sites": [["Hf", "2a", 0, 0, 0], ["Zr", "4i", 0, 0, 0.3315], ["N", "2d", 0.5, 0, 0.5], ["N", "4j", 0.5, 0, 0.1608]], "relaxed_in": "r²SCAN", "starting_structure": "a calculated one from the Alexandria database"}, "ground_state": {"method": "r²SCAN", "program": "our DFT code", "energy_above_hull_meV_per_atom": 40, "magnetic_order": "none"}, "notes_on_the_results": {"notes": ["Within 1.5 eV of the Fermi level the density of states, per eV and atom and averaged over about 0.1 eV, is highest (0.42) at +1.40 eV. Within 1.5 eV of the Fermi level it is lowest (0.15) at the lower end of that range."]}, "run_times": {"this_property": ["Our DFT code, r²SCAN single point with density of states (6 atoms, 12×12×12 k-mesh, 21×21×21 k-mesh for the density of states): 22 s on 16 vCPUs (AMD EPYC)."]}}